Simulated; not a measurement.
{"formula": "BaMn2P2", "space_group": "I4/mmm", "property": "sound speeds, the Debye temperature, and rough estimates of the thermal conductivity", "method": {"name": "Christoffel's equation for sound, starting from the crystal as relaxed in SCAN", "program": "VASP 6.6.1", "run_in": "SCAN", "by_quantity": ["Debye temperature, longitudinal speed of sound, transverse speed of sound: SCAN, from the elastic constants"], "in_general": "The elastic constants, from strained cells in the ground state's own method, give the speeds and the Debye temperature. Cahill's model gives the conductivity of a glass, and Slack's formula a rough one for the crystal, with no scattering calculated and the anharmonicity guessed from Poisson's ratio. In our test on 51 measured crystals, with r²SCAN's elastic constants, Slack's was typically off by a factor of 2.6, either way. The ground state's own program gives the stresses. Our own scripts fit the elastic constants to them, and apply the published formulas."}, "structure": {"cell": {"a": 4.017, "c": 13.04}, "sites": [["Ba", "2a", 0, 0, 0], ["Mn", "4d", 0, 0.5, 0.25], ["P", "4e", 0, 0, 0.3543]], "relaxed_in": "SCAN", "starting_structure": "a measured one from the Crystallography Open Database"}, "values": {"longitudinal_sound_speed_of_a_polycrystal_in_km/s": 4.66, "shear_sound_speed_of_a_polycrystal_in_km/s": 2.76, "Debye_mean_of_the_sound_speeds_in_km/s": 3.04, "highest_sound_speed_in_any_direction_in_km/s": 5.15, "lowest_sound_speed_in_any_direction_in_km/s": 2.46, "acoustic_impedance_of_a_polycrystal_in_MRayl": 22.7, "Debye_temperature_from_the_elastic_constants_in_K": 327, "least_lattice_thermal_conductivity_at_300_K_by_Cahill's_model_in_W/(m_K)": 0.69, "lattice_thermal_conductivity_at_300_K_by_Slack's_formula_in_W/(m_K)": 11.3}, "notes_on_the_results": {"notes": ["Sound, from the elastic constants by VASP's SCAN: in a polycrystal 4.66 km/s lengthwise and 2.76 in shear, from a bulk modulus of 56.2 GPa, a shear modulus of 37.3 GPa and a density of 4.88 g/cm³. Its acoustic impedance is 22.7 MRayl.", "The three waves' speeds in km/s are 5.15, 2.94 and 2.46 along a; 4.38, 2.46 and 2.46 along c. Over all directions they range from 2.46 to 5.15.", "Debye temperature: 327 K, from a mean speed of 3.04 km/s, which is over the single crystal's directions and weights the slowest waves most.", "Cahill's model gives 0.69 W/(m K) at 300 K for the conductivity that its lattice would have as a glass, which is roughly the least that it could have.", "Slack's formula gives 11 W/(m K) at 300 K, for 5 atoms in the primitive cell and a Grüneisen parameter of 1.40, which is only guessed from Poisson's ratio, 0.23. No scattering of phonons was calculated."]}, "run_times": {"this_calculation": ["The learned potential PET-OMat, finite-difference Hessian to precondition DFT's relaxation, 5 runs (5 atoms): 8 to 13 s each on 4 vCPUs (AMD EPYC), summing to 49 s.", "VASP, SCAN relaxation in a fixed cell for the elastic constants, 5 runs (5 atoms, 17×17×17 k-mesh, spin-polarised): from 14 min (3 steps) to 88 min (5 steps) on 32 vCPUs, summing to 4.1 h.", "Together these used 131 vCPU-hours."]}}